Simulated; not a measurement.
{"formula": "Cs2ZrF6", "space_group": "P-3m1", "property": "doping limits", "method": {"name": "r²SCAN supercells of the charged native defects, at one k-point, corrected for their size, and set against HSE06's band edges", "program": "VASP 6.6.1, with our DFT code for the band edges and the permittivity, and pydefect 0.10.1 for the correction", "known_error": "Where two crystals' limits differed by 0.75 eV or more, the one with the lower value had reached the higher measured carrier density in 26 of 26 p-type pairs, mostly against three oxides, and 36 of 47 n-type ones, and in wide gaps the limits can be too hopeful by 0.7 eV or more."}, "notes": ["The limits are from vacancies of Cs, Zr and F; the vacancy of a whole ZrF₆ ion; interstitial Cs, Zr and F; the antisites F on Cs, F on Zr, Cs on F, Zr on F and Zr on Cs. Net charges are in brackets, with any spin. With its electrons paired, each is taken at its usual charges, or, if it has none, at growing charges of both signs, up to one that is too great for it, and beyond 4 only as far as its ions' full charges lead. Unpaired electrons are tried where one of those states has a level for them. A listed state needn't be the defect's stable one anywhere in the gap, and at a high charge may include carriers that the host traps beside it. No molecular ion was calculated as an interstitial. The supercell has 54 atoms, and its images lie 10.0 Å apart. There, at one mean-value k-point, away from Γ, VASP relaxed 58 defect structures with PBEsol, and then, with r²SCAN, each defect's best at each charge that it held. A relaxation stops, often at its first step in the second functional, once it is predicted to gain under 4 meV more in the first or 8 meV in the second, and that gain is counted. One that runs out of steps may have up to 50 meV left. The size correction (after Kumagai and Oba) uses a static permittivity of 7.5 to 7.6 by axis.", "A limit is the Fermi level at which the first of these native defects costs nothing, and says nothing of whether a dopant dissolves or is shallow. The growth may be as rich in F as the element is at 0 K, and isn't limited by the hot gas.", "Aligned by the mean electrostatic potential, HSE06's valence-band top lies 1.06 eV below r²SCAN's, and its conduction-band bottom 0.48 eV above r²SCAN's, whose gap is 7.68 eV with the supercell's settings. HSE06 can make a gap this wide too narrow, and both limits too hopeful. In our tests the limits were up to 0.7 eV too hopeful in main-group oxides and nitrides, and the gaps fell shortest in salts, while those of titanates and a tantalate were about right. The chemical potentials are bounded by the crystal's competing phases, calculated in our DFT code with r²SCAN at 0 K. Any lower form of its own formula is ignored.", "The remaining notes are on the crystal's structure and ground state.", "The gap of a halide in r²SCAN is typically 25 to 35% too narrow, by our tests."], "caution": "Some of these results are doubtful; see the notes after them.", "values": {"host_band_gap_eV": 9.22, "p_type_limit_above_valence_band_eV": 1.12, "n_type_limit_below_conduction_band_eV": 0.37, "growth_for_these_limits": "the best for each doping", "are_only_lower_bounds": true}, "structure": {"cell": {"a": 6.4, "c": 4.977}, "sites": [["Cs", "2d", "1/3", "2/3", 0.3023], ["Zr", "1a", 0, 0, 0], ["F", "6i", 0.1521, 0.8479, 0.7771]], "relaxed_in": "r²SCAN", "starting_structure": "a measured one from the Crystallography Open Database"}, "ground_state": {"method": "r²SCAN", "program": "our DFT code", "energy_above_hull_meV_per_atom": 0, "magnetic_order": "none"}, "notes_on_the_results": {"notes": ["p-type limit: 1.12 eV, counted from the valence-band top into the gap. With the Fermi level there, the ZrF₆ vacancy (2+) costs nothing. This is in the growth that favours p-type doping most, with chemical potentials, counted from the elements at 0 K, of −6.31 eV for Cs, −20.61 eV for Zr and 0.00 eV for F, in equilibrium with solid CsZrF₅ (structure by analogy) and solid CsF₃ from our own calculations. The limit depends on how stable solid CsZrF₅ and solid CsF₃ really are, for which only a predicted structure was used.", "In that growth, with the Fermi level at the valence-band top, the formation energies, in the order in which the donors would pin it, are −2.24 eV for the ZrF₆ vacancy (2+), −0.81 eV for interstitial F (+), −0.50 eV for the F vacancy (+), 2.24 eV for interstitial Zr (4+), 1.29 eV for interstitial Cs (+), 6.56 eV for interstitial Zr (3+, spin 1/2), 9.58 eV for Zr on F (4+, spin 1/2), 12.46 eV for Zr on F (3+), 16.89 eV for Zr on F (2+, spin 1/2) and 22.94 eV for Zr on F (+). For a lower form of interstitial Zr (4+), Cs on F (2+), Zr on F (5+) and Zr on Cs (3+) there is only a rough estimate from PBEsol, by which each would pin the Fermi level later. Around the ZrF₆ vacancy (2+), its 6 nearest Cs (at first 3.99 Å away) move about 0.15 Å outwards, counted from where the ion's middle was.", "n-type limit: 0.37 eV, counted from the conduction-band bottom into the gap. With the Fermi level there, interstitial F (−) costs nothing. This is in the growth that favours n-type doping most, with chemical potentials, counted from the elements at 0 K, of −0.26 eV for Cs, 0.00 eV for Zr and −5.46 eV for F, in equilibrium with elemental Zr and solid CsF from the Materials Project.", "In that growth, with the Fermi level at the conduction-band bottom, the formation energies, in the order in which the acceptors would pin it, are −0.37 eV for interstitial F (−), −0.30 eV for the Cs vacancy (−), −0.48 eV for F on Cs (2−), 1.80 eV for the Zr vacancy (4−), 0.57 eV for the F vacancy (−), 5.55 eV for F on Zr (5−), 4.87 eV for Zr on F (3−), 3.36 eV for Zr on F (2−, spin 1/2), 7.53 eV for F on Zr (4−, spin 1/2), 6.19 eV for the Zr vacancy (3−, spin 1/2), 2.44 eV for Cs on F (−, spin 1/2), 3.25 eV for Zr on F (−), 11.42 eV for F on Zr (3−), 5.57 eV for F on Cs (−, spin 1/2), 16.23 eV for F on Zr (2−, spin 1/2) and 21.87 eV for F on Zr (−, spin 1). Where a defect costs more at a greater charge, by these energies it never takes that charge with the Fermi level in the gap. For F on Cs (4−) there is only a rough estimate from PBEsol, by which it would pin the Fermi level later. Interstitial F (−) has 1 Zr at 2.08 Å, 2 F at 2.42 Å and 2 Cs at 2.75 Å, and 2 F atoms have moved 0.9 Å away from it.", "The ZrF₆ vacancy (3+), interstitial Cs (2+), F on Cs (2+), F on Cs (+), F on Zr (+) and Cs on F (4+) are left out, since each doesn't hold that charge here, and takes electrons from the valence band or from distant atoms. F on Zr (6−) and Cs on F (2−) are left out, since each doesn't hold that charge here, and gives electrons to the conduction band or to distant atoms. Whether a defect holds a charge was tested only in PBEsol or r²SCAN, so a state that is left out might be held with the Fermi level between r²SCAN's band edge and HSE06's. The n-type limit lies beyond r²SCAN's own band edge, so such a state could pin the Fermi level sooner. One of the runs for each of F on Zr (+), F on Zr (−, spin 1), F on Zr (5−) and F on Zr (4−, spin 1/2) gave no usable energy, so a cheaper form may have been missed. A hole or an electron in a wide orbital that is made of a band's own states is taken to move with that band's edge from r²SCAN to HSE06. The formation energies above include that change, which is 0.95 eV for Zr on F (3−).", "A self-trapped hole in the perfect crystal, which isn't counted here, costs nothing with the Fermi level 1.92 eV above the valence-band top, so by this method it pins the Fermi level there first.", "A self-trapped electron in the perfect crystal, which isn't counted here, costs nothing with the Fermi level 1.42 eV below the conduction-band bottom, so by this method it pins the Fermi level there first.", "The remaining notes are on the crystal's structure and ground state.", "Learned potentials relaxed some other structures of this formula and put them higher, and DFT didn't calculate them, so one may still be lower."]}, "run_times": {"this_property": ["Our DFT code, r²SCAN single point (9 atoms, 60 k-points): 10 s on 4 vCPUs (Intel Xeon).", "Our DFT code, HSE06 single point with band energies (9 atoms, 36 k-points, bands at 2 k-points): 24 s on 16 vCPUs (Intel Xeon).", "Our DFT code, r²SCAN single point with band energies (9 atoms, 150 k-points, bands at 4 k-points): 12 s on 4 vCPUs (Intel Xeon).", "Our DFT code, r²SCAN DFPT Γ-point phonons, permittivity and Born charges with their ground state (9 atoms, 60 k-points, further k-points of its own for the field's response): 15 s on 16 vCPUs (AMD EPYC).", "pydefect, finite-size charge corrections, 80 runs: 1 to 4 s each on 4 vCPUs, summing to 2.6 min.", "Its runs, timed or not, include those on the perfect crystal, and any on an element, but not those behind its hull of competing phases."]}}